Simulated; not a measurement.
{"series": "Ions by the loss of I from MH2I, in the gas", "what_changes": "the central atom, M", "about": "These values are gathered from the members' own records, and the series may have further members that aren't given here. A pair of members is compared in the methods that have both. The methods disagree on it if two put it in opposite orders, each by more than any stated margin, and it's otherwise too close to tell if one is within that margin. Signs are counted likewise. A percentage is null where the mean size is within the margin. Agreement between methods doesn't show that they're right.", "quantities": [{"quantity": "the threshold at 0 K of dissociative attachment, with the electron on what is lost, in eV", "methods_and_checks": ["A threshold is the least energy that an electron has to bring for the parts at rest, with no barrier or resonance calculated, and a negative one means that the step gives out energy. Single points in PySCF, in a triple-zeta basis with diffuse functions (quadruple zeta for CCSD(T)), on ωB97X-D3(BJ) structures, with a shared spin–orbit shift and, unless the value is vertical, zero-point energy. A member may never have been made. Each ion has the lowest form that any start reached. Other isomers weren't searched for, and may lie lower. Thresholds of attachment aren't checked against measurements."], "members": [{"member": "e⁻ + BH2I → BH2 + I⁻", "ωB97M-V": 0.75, "PBE0-D3(BJ)": 0.75, "r²SCAN-D4": 0.63, "B2GP-PLYP-D3(BJ)": 0.71, "CCSD(T)": 0.71}, {"member": "e⁻ + AlH2I → AlH2 + I⁻", "ωB97M-V": 0.69, "PBE0-D3(BJ)": 0.59, "r²SCAN-D4": 0.55, "B2GP-PLYP-D3(BJ)": 0.69, "CCSD(T)": 0.65}, {"member": "e⁻ + GaH2I → GaH2 + I⁻", "ωB97M-V": 0.27, "PBE0-D3(BJ)": 0.32, "r²SCAN-D4": 0.27, "B2GP-PLYP-D3(BJ)": 0.4, "CCSD(T)": 0.31}, {"member": "e⁻ + InH2I → InH2 + I⁻", "ωB97M-V": 0.08, "PBE0-D3(BJ)": 0.09, "r²SCAN-D4": 0.03, "B2GP-PLYP-D3(BJ)": 0.19, "CCSD(T)": 0.09}, {"member": "e⁻ + CH2I → CH2 + I⁻", "ωB97M-V": -0.19, "PBE0-D3(BJ)": -0.11, "r²SCAN-D4": -0.23, "B2GP-PLYP-D3(BJ)": -0.18, "CCSD(T)": -0.2}, {"member": "e⁻ + SiH2I → SiH2 + I⁻", "ωB97M-V": -0.83, "PBE0-D3(BJ)": -0.43, "r²SCAN-D4": -0.36, "B2GP-PLYP-D3(BJ)": -0.57, "CCSD(T)": -0.75}, {"member": "e⁻ + GeH2I → GeH2 + I⁻", "ωB97M-V": -1.23, "PBE0-D3(BJ)": -0.96, "r²SCAN-D4": -0.91, "B2GP-PLYP-D3(BJ)": -1.02, "CCSD(T)": -1.19}, {"member": "e⁻ + SnH2I → SnH2 + I⁻", "ωB97M-V": -1.29, "PBE0-D3(BJ)": -1.11, "r²SCAN-D4": -1.08, "B2GP-PLYP-D3(BJ)": -1.16, "CCSD(T)": -1.31}, {"member": "e⁻ + NH2I → NH2 + I⁻", "ωB97M-V": -1.17, "PBE0-D3(BJ)": -1.17, "r²SCAN-D4": -1.3, "B2GP-PLYP-D3(BJ)": -1.18, "CCSD(T)": -1.14}, {"member": "e⁻ + PH2I → PH2 + I⁻", "ωB97M-V": -0.83, "PBE0-D3(BJ)": -0.79, "r²SCAN-D4": -0.92, "B2GP-PLYP-D3(BJ)": -0.84, "CCSD(T)": -0.88}, {"member": "e⁻ + AsH2I → AsH2 + I⁻", "ωB97M-V": -0.97, "PBE0-D3(BJ)": -0.86, "r²SCAN-D4": -0.96, "B2GP-PLYP-D3(BJ)": -0.89, "CCSD(T)": -0.97}, {"member": "e⁻ + SbH2I → SbH2 + I⁻", "ωB97M-V": -0.93, "PBE0-D3(BJ)": -0.81, "r²SCAN-D4": -0.92, "B2GP-PLYP-D3(BJ)": -0.81, "CCSD(T)": -0.91}], "agreement": {"margin": 0.05, "all methods": {"on_each_member's_sign": {"agree": 11, "disagree": 0, "too_close_to_tell": 1}, "on_each_pair's_order": {"agree": 56, "disagree": 2, "too_close_to_tell": 8}}, "PBE0-D3(BJ) against ωB97M-V": {"on_each_member's_sign": {"agree": 12, "disagree": 0}, "on_each_pair's_order": {"agree": 61, "disagree": 2, "too_close_to_tell": 3}, "mean_difference": 0.0967, "mean_absolute_difference_as_percent_of_the_mean_size": 14.7, "mean_absolute_difference_in_changes_between_members_as_percent_of_their_mean_size": 17.4}, "r²SCAN-D4 against ωB97M-V": {"on_each_member's_sign": {"agree": 11, "disagree": 0, "too_close_to_tell": 1}, "on_each_pair's_order": {"agree": 57, "disagree": 2, "too_close_to_tell": 7}, "mean_difference": 0.0375, "mean_absolute_difference_as_percent_of_the_mean_size": 17.2, "mean_absolute_difference_in_changes_between_members_as_percent_of_their_mean_size": 24.1}, "B2GP-PLYP-D3(BJ) against ωB97M-V": {"on_each_member's_sign": {"agree": 12, "disagree": 0}, "on_each_pair's_order": {"agree": 59, "disagree": 1, "too_close_to_tell": 6}, "mean_difference": 0.0825, "mean_absolute_difference_as_percent_of_the_mean_size": 12.0, "mean_absolute_difference_in_changes_between_members_as_percent_of_their_mean_size": 12.7}, "CCSD(T) against ωB97M-V": {"on_each_member's_sign": {"agree": 12, "disagree": 0}, "on_each_pair's_order": {"agree": 62, "disagree": 0, "too_close_to_tell": 4}, "mean_difference": 0.005, "mean_absolute_difference_as_percent_of_the_mean_size": 4.1, "mean_absolute_difference_in_changes_between_members_as_percent_of_their_mean_size": 5.3}}}, {"quantity": "the threshold at 0 K of dissociative ionisation, in eV", "methods_and_checks": ["A threshold is the least energy that an electron has to bring for the parts at rest, with no barrier or resonance calculated, and a negative one means that the step gives out energy. Single points in PySCF, in a triple-zeta basis with diffuse functions (quadruple zeta for CCSD(T)), on ωB97X-D3(BJ) structures, with a shared spin–orbit shift and, unless the value is vertical, zero-point energy. A member may never have been made. Each ion has the lowest form that any start reached. Other isomers weren't searched for, and may lie lower. The check that follows covers only the members that are marked as within it. On 16 measured thresholds of dissociative ionisation (of halomethanes, three hydrides and three carbonyls), ωB97M-V is off by a mean of 0.25 eV (2.1%), which passes the limit of 3% that was set beforehand, as do its trends."], "members": [{"member": "e⁻ + BH2I → BH2⁺ + I + 2 e⁻", "ωB97M-V": 11.83, "PBE0-D3(BJ)": 12.15, "r²SCAN-D4": 12.18, "B2GP-PLYP-D3(BJ)": 11.83, "CCSD(T)": 11.87}, {"member": "e⁻ + AlH2I → AlH2⁺ + I + 2 e⁻", "ωB97M-V": 10.58, "PBE0-D3(BJ)": 10.78, "r²SCAN-D4": 10.83, "B2GP-PLYP-D3(BJ)": 10.66, "CCSD(T)": 10.68}, {"member": "e⁻ + GaH2I → GaH2⁺ + I + 2 e⁻", "ωB97M-V": 10.15, "PBE0-D3(BJ)": 10.33, "r²SCAN-D4": 10.44, "B2GP-PLYP-D3(BJ)": 10.27, "CCSD(T)": 10.25}, {"member": "e⁻ + InH2I → InH2⁺ + I + 2 e⁻", "ωB97M-V": 9.66, "PBE0-D3(BJ)": 9.77, "r²SCAN-D4": 9.83, "B2GP-PLYP-D3(BJ)": 9.75, "CCSD(T)": 9.71}, {"member": "e⁻ + CH2I → CH2⁺ + I + 2 e⁻", "ωB97M-V": 13.01, "PBE0-D3(BJ)": 13.34, "r²SCAN-D4": 13.37, "B2GP-PLYP-D3(BJ)": 12.99, "CCSD(T)": 13.08}, {"member": "e⁻ + SiH2I → SiH2⁺ + I + 2 e⁻", "ωB97M-V": 11.14, "PBE0-D3(BJ)": 11.47, "r²SCAN-D4": 11.52, "B2GP-PLYP-D3(BJ)": 11.24, "CCSD(T)": 11.29}, {"member": "e⁻ + GeH2I → GeH2⁺ (as loosely held pieces) + I + 2 e⁻", "note": "GeH2⁺ has 2 stretched or broken Ge–H bonds (2.19 Å) and 1 new H–H contact at a bonding distance (0.77 Å). Without the long bonds, its pieces are Ge (Hirshfeld charge +0.82) and H2 (Hirshfeld charge +0.18). So this value isn't comparable with an intact ion's.", "ωB97M-V": 10.43, "PBE0-D3(BJ)": 10.81, "r²SCAN-D4": 11.0, "B2GP-PLYP-D3(BJ)": 10.63, "CCSD(T)": 10.64}, {"member": "e⁻ + SnH2I → SnH2⁺ (as loosely held pieces) + I + 2 e⁻", "note": "SnH2⁺ has 2 stretched or broken Sn–H bonds (2.47 Å) and 1 new H–H contact at a bonding distance (0.76 Å). Without the long bonds, its pieces are Sn (Hirshfeld charge +0.86) and H2 (Hirshfeld charge +0.14). So this value isn't comparable with an intact ion's.", "ωB97M-V": 9.36, "PBE0-D3(BJ)": 9.61, "r²SCAN-D4": 9.74, "B2GP-PLYP-D3(BJ)": 9.37, "CCSD(T)": 9.38}, {"member": "e⁻ + NH2I → NH2⁺ + I + 2 e⁻", "ωB97M-V": 12.87, "PBE0-D3(BJ)": 12.9, "r²SCAN-D4": 12.79, "B2GP-PLYP-D3(BJ)": 12.81, "CCSD(T)": 12.92}, {"member": "e⁻ + PH2I → PH2⁺ + I + 2 e⁻", "ωB97M-V": 11.78, "PBE0-D3(BJ)": 12.17, "r²SCAN-D4": 12.24, "B2GP-PLYP-D3(BJ)": 11.87, "CCSD(T)": 11.85}, {"member": "e⁻ + AsH2I → AsH2⁺ + I + 2 e⁻", "ωB97M-V": 11.26, "PBE0-D3(BJ)": 11.6, "r²SCAN-D4": 11.71, "B2GP-PLYP-D3(BJ)": 11.37, "CCSD(T)": 11.32}, {"member": "e⁻ + SbH2I → SbH2⁺ + I + 2 e⁻", "ωB97M-V": 10.63, "PBE0-D3(BJ)": 10.89, "r²SCAN-D4": 10.96, "B2GP-PLYP-D3(BJ)": 10.72, "CCSD(T)": 10.62}], "agreement": {"margin": 0.05, "all methods": {"on_each_member's_sign": {"agree": 12, "disagree": 0}, "on_each_pair's_order": {"agree": 61, "disagree": 2, "too_close_to_tell": 3}}, "PBE0-D3(BJ) against ωB97M-V": {"on_each_member's_sign": {"agree": 12, "disagree": 0}, "on_each_pair's_order": {"agree": 63, "disagree": 0, "too_close_to_tell": 3}, "mean_difference": 0.26, "mean_absolute_difference_as_percent_of_the_mean_size": 2.4, "mean_absolute_difference_in_changes_between_members_as_percent_of_their_mean_size": 9.4}, "r²SCAN-D4 against ωB97M-V": {"on_each_member's_sign": {"agree": 12, "disagree": 0}, "on_each_pair's_order": {"agree": 62, "disagree": 1, "too_close_to_tell": 3}, "mean_difference": 0.326, "mean_absolute_difference_as_percent_of_the_mean_size": 3.1, "mean_absolute_difference_in_changes_between_members_as_percent_of_their_mean_size": 13.1}, "B2GP-PLYP-D3(BJ) against ωB97M-V": {"on_each_member's_sign": {"agree": 12, "disagree": 0}, "on_each_pair's_order": {"agree": 63, "disagree": 0, "too_close_to_tell": 3}, "mean_difference": 0.0675, "mean_absolute_difference_as_percent_of_the_mean_size": 0.7, "mean_absolute_difference_in_changes_between_members_as_percent_of_their_mean_size": 6.0}, "CCSD(T) against ωB97M-V": {"on_each_member's_sign": {"agree": 12, "disagree": 0}, "on_each_pair's_order": {"agree": 61, "disagree": 0, "too_close_to_tell": 5}, "mean_difference": 0.0758, "mean_absolute_difference_as_percent_of_the_mean_size": 0.7, "mean_absolute_difference_in_changes_between_members_as_percent_of_their_mean_size": 4.8}}}, {"quantity": "the threshold at 0 K of dissociative attachment, with the electron on what remains, in eV", "methods_and_checks": ["A threshold is the least energy that an electron has to bring for the parts at rest, with no barrier or resonance calculated, and a negative one means that the step gives out energy. Single points in PySCF, in a triple-zeta basis with diffuse functions (quadruple zeta for CCSD(T)), on ωB97X-D3(BJ) structures, with a shared spin–orbit shift and, unless the value is vertical, zero-point energy. A member may never have been made. Each ion has the lowest form that any start reached. Other isomers weren't searched for, and may lie lower. Thresholds of attachment aren't checked against measurements."], "members": [{"member": "e⁻ + BH2I → BH2⁻ + I", "note": "The singlet of BH2⁻ lies too close to its triplet to be sure of its spin.", "ωB97M-V": 3.4, "PBE0-D3(BJ)": 3.32, "r²SCAN-D4": 3.15, "B2GP-PLYP-D3(BJ)": 3.48, "CCSD(T)": 3.39}, {"member": "e⁻ + AlH2I → AlH2⁻ + I", "ωB97M-V": 2.5, "PBE0-D3(BJ)": 2.56, "r²SCAN-D4": 2.62, "B2GP-PLYP-D3(BJ)": 2.68, "CCSD(T)": 2.47}, {"member": "e⁻ + GaH2I → GaH2⁻ + I", "ωB97M-V": 2.01, "PBE0-D3(BJ)": 2.17, "r²SCAN-D4": 2.17, "B2GP-PLYP-D3(BJ)": 2.24, "CCSD(T)": 2.06}, {"member": "e⁻ + InH2I → InH2⁻ + I", "ωB97M-V": 1.64, "PBE0-D3(BJ)": 1.75, "r²SCAN-D4": 1.72, "B2GP-PLYP-D3(BJ)": 1.78, "CCSD(T)": 1.62}, {"member": "e⁻ + CH2I → CH2⁻ + I", "ωB97M-V": 2.08, "PBE0-D3(BJ)": 2.31, "r²SCAN-D4": 2.24, "B2GP-PLYP-D3(BJ)": 2.18, "CCSD(T)": 2.11}, {"member": "e⁻ + SiH2I → SiH2⁻ + I", "ωB97M-V": 1.12, "PBE0-D3(BJ)": 1.29, "r²SCAN-D4": 1.27, "B2GP-PLYP-D3(BJ)": 1.31, "CCSD(T)": 1.12}, {"member": "e⁻ + GeH2I → GeH2⁻ + I", "ωB97M-V": 0.68, "PBE0-D3(BJ)": 0.85, "r²SCAN-D4": 0.8, "B2GP-PLYP-D3(BJ)": 0.87, "CCSD(T)": 0.69}, {"member": "e⁻ + SnH2I → SnH2⁻ + I", "ωB97M-V": 0.5, "PBE0-D3(BJ)": 0.62, "r²SCAN-D4": 0.58, "B2GP-PLYP-D3(BJ)": 0.63, "CCSD(T)": 0.46}, {"member": "e⁻ + NH2I → NH2⁻ + I", "ωB97M-V": 1.09, "PBE0-D3(BJ)": 1.26, "r²SCAN-D4": 1.17, "B2GP-PLYP-D3(BJ)": 1.08, "CCSD(T)": 1.07}, {"member": "e⁻ + PH2I → PH2⁻ + I", "ωB97M-V": 0.87, "PBE0-D3(BJ)": 1.03, "r²SCAN-D4": 0.96, "B2GP-PLYP-D3(BJ)": 0.96, "CCSD(T)": 0.84}, {"member": "e⁻ + AsH2I → AsH2⁻ + I", "ωB97M-V": 0.76, "PBE0-D3(BJ)": 0.94, "r²SCAN-D4": 0.88, "B2GP-PLYP-D3(BJ)": 0.9, "CCSD(T)": 0.75}, {"member": "e⁻ + SbH2I → SbH2⁻ + I", "ωB97M-V": 0.68, "PBE0-D3(BJ)": 0.86, "r²SCAN-D4": 0.81, "B2GP-PLYP-D3(BJ)": 0.86, "CCSD(T)": 0.7}], "agreement": {"margin": 0.05, "all methods": {"on_each_member's_sign": {"agree": 12, "disagree": 0}, "on_each_pair's_order": {"agree": 61, "disagree": 1, "too_close_to_tell": 4}}, "PBE0-D3(BJ) against ωB97M-V": {"on_each_member's_sign": {"agree": 12, "disagree": 0}, "on_each_pair's_order": {"agree": 64, "disagree": 0, "too_close_to_tell": 2}, "mean_difference": 0.136, "mean_absolute_difference_as_percent_of_the_mean_size": 10.3, "mean_absolute_difference_in_changes_between_members_as_percent_of_their_mean_size": 7.9}, "r²SCAN-D4 against ωB97M-V": {"on_each_member's_sign": {"agree": 12, "disagree": 0}, "on_each_pair's_order": {"agree": 64, "disagree": 0, "too_close_to_tell": 2}, "mean_difference": 0.0867, "mean_absolute_difference_as_percent_of_the_mean_size": 8.9, "mean_absolute_difference_in_changes_between_members_as_percent_of_their_mean_size": 9.1}, "B2GP-PLYP-D3(BJ) against ωB97M-V": {"on_each_member's_sign": {"agree": 12, "disagree": 0}, "on_each_pair's_order": {"agree": 61, "disagree": 1, "too_close_to_tell": 4}, "mean_difference": 0.137, "mean_absolute_difference_as_percent_of_the_mean_size": 9.6, "mean_absolute_difference_in_changes_between_members_as_percent_of_their_mean_size": 7.3}, "CCSD(T) against ωB97M-V": {"on_each_member's_sign": {"agree": 12, "disagree": 0}, "on_each_pair's_order": {"agree": 62, "disagree": 0, "too_close_to_tell": 4}, "mean_difference": -0.00417, "mean_absolute_difference_as_percent_of_the_mean_size": 1.6, "mean_absolute_difference_in_changes_between_members_as_percent_of_their_mean_size": 3.1}}}]}